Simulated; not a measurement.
{"formula": "NiPd3Se4", "space_group": "P4_2/m", "property": "electric field gradients and quadrupole couplings", "method": {"name": "r²SCAN", "program": "our DFT code", "known_error": "In our tests on 74 crystals, 83 quadrupole couplings of various elements lay typically 10% from the measured ones, and within 25% four times in five, though small ones can be far off."}, "notes": ["The gradients are for atoms at rest. Vzz is the tensor's principal value of largest size. A coupling is the size of eQVzz/h, for the isotope's tabulated quadrupole moment Q (Stone, IAEA, INDC(NDS)-0833, 2021). A site's number counts its element's sites in the structure's order.", "The gradient at Ni is less sure than the known error says. In our repeats of gradients over 0.3 × 10²¹ V/m² that passed our other checks, our DFT code's and VASP's sizes differed by over a quarter at 17 of 48 sites of Ni and 12 of 44 of Ir, against 4% of all others."], "caution": "Some of these results are doubtful; see the notes after them.", "structure": {"cell": {"a": 6.717, "c": 6.877}, "sites": [["Ni", "2c", 0, 0.5, 0], ["Pd", "2e", 0, 0, 0.25], ["Pd", "4j", 0.4596, 0.261, 0], ["Se", "8k", 0.181, 0.3195, 0.2244]], "relaxed_in": "r²SCAN", "starting_structure": "a calculated one, made by putting other elements into a structure from the Materials Project or the Crystallography Open Database and relaxing it with the learned potential PET-OMat"}, "values": {"sites": {"Ni": {"Vzz_1e21_V_per_m2": -9.71, "asymmetry": 0.2, "Vzz_axis": "at right angles to c", "isotope": "61Ni", "quadrupole_coupling_size_MHz": 38.0, "highest_NQR_line_MHz": 19.1}, "Pd1": {"Vzz_1e21_V_per_m2": null}, "Pd2": {"Vzz_1e21_V_per_m2": null}, "Se": {"Vzz_1e21_V_per_m2": -9.69, "asymmetry": 0.49}}}, "ground_state": {"method": "r²SCAN", "program": "our DFT code", "energy_above_hull_meV_per_atom": 5, "magnetic_order": "none"}, "notes_on_the_results": {"notes": ["In 10²¹ V/m², Vzz comes out as −4.91 (asymmetry 0.00) at Pd1 and −4.93 (asymmetry 0.02) at Pd2. That isn't given as a value, since it's what is left of large parts that cancel, on which our codes have disagreed.", "By Löwdin's projections, Ni's d orbitals hold 8.84 electrons, and dxy + dx²−y² − (dxz + dyz)/2 − dz² is −0.66, with z along the axis of Vzz. These counts move charge from anions to cations, so they compare only between sites with like neighbours, and to about 0.03 electron. A positive imbalance makes Vzz more positive, but uneven p orbitals, which aren't counted, often outweigh it.", "At Se, a coarser mesh of k-points may change the gradient by up to a quarter, or by 0.04 × 10²¹ V/m² where it is small.", "The remaining notes are on the crystal's structure and ground state.", "The ground state's bands, in r²SCAN, touch or overlap only slightly, and that functional can close a real gap."]}, "run_times": {"this_property": ["Our DFT code, r²SCAN single point with electric field gradients, 2 runs (16 atoms): 15 s (288 k-points) and 36 s (588 k-points) on 16 vCPUs (Intel Xeon).", "Our DFT code, r²SCAN single point (16 atoms, 288 k-points): 32 s on 16 vCPUs (Intel Xeon).", "Together these used 22 vCPU-minutes."]}}